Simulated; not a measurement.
{"formula": "Cs2KAuF6", "space_group": "Fm-3m", "property": "refractive index and optical absorption", "method": {"name": "r²SCAN by independent particles, moved to HSE06's gap, without excitons, local fields, phonons or spin–orbit coupling", "program": "dft", "known_error": "We have no test on magnets, and in our tests on 54 other crystals with direct gaps over 1.2 eV, it missed the refractive index measured below the gap by 3% on average."}, "notes": ["In a magnet one shift for all transitions is crude, and those within an ion's own shell, which colour many such crystals, are missing. Its magnetic order, with its orbitals, has less symmetry than the given structure, and so adds to any difference between polarisations. Domains, or warmth, would average that part out. If p, d or f levels of Au form a band edge, spin–orbit coupling mixes them, which can brighten a weak or forbidden transition, though not one that parity forbids.", "Spin–orbit coupling, which is left out, narrows the band gap by an estimated 0.09 eV, and may move the onsets by as much.", "The onsets share the error of HSE06's gap. We have no test on such magnets, and in our tests on 44 magnetic insulators of 3d metals HSE06 missed the measured gap by 0.7 eV on average.", "The remaining notes are on the crystal's structure and ground state.", "r²SCAN can choose the wrong magnetic order, or give one to a crystal that really has none."], "caution": "Some of these results are doubtful; see the notes after them.", "values": {"refractive_index_at_long_wavelengths": 1.59, "electronic_permittivity": 2.54, "refractive_index_at_589_nm": 1.62, "abbe_number": 22, "onset_of_direct_absorption_at_1_per_μm_eV": 3.09, "onset_above_band_gap_eV": 0.0, "onset_of_direct_absorption_at_10_per_μm_eV": 3.12, "direct_absorption_at_589_nm_per_μm": 0, "efficiency_of_an_ideal_solar_cell_0.5_μm_thick_by_direct_absorption_percent": 1.1}, "structure": {"cell": {"a": 9.276}, "sites": [["Cs", "8c", 0.25, 0.25, 0.25], ["K", "4a", 0, 0, 0], ["Au", "4b", 0.5, 0.5, 0.5], ["F", "24e", 0.2717, 0, 0]], "relaxed_in": "r²SCAN", "starting_structure": "a calculated one from the Materials Project"}, "ground_state": {"method": "r²SCAN", "program": "dft", "energy_above_hull_meV_per_atom": 25, "magnetic_order": "antiferromagnetic"}, "notes_on_the_results": {"notes": ["Every transition is moved up by 1.45 eV, which makes the least direct gap 3.09 eV, as in HSE06. That is also its band gap.", "The transition across r²SCAN's least direct gap is weak: its Kane energy 2|p|²/m is 0.01 eV, as a mean over polarisations. No transition at that point up to 3.0 eV higher has a mean Kane energy of 1 eV. But absorption is strong just above that gap, so the transition across the least direct gap doesn't describe the edge.", "Up to 10 eV, the mean ε₂, smoothed by 0.1 eV, has peaks of 3.2 at 5.6 eV and 7.5 at 6.5 eV.", "Sunlight (AM1.5G) offers 1.4 mA/cm² above the band gap of 3.09 eV, of which a film 500 nm thick on a mirror, with no reflection at its front, absorbs 0.4. With only the radiative loss of a perfect absorber with that gap, a film's efficiency would be 1.1%.", "The order of its spins splits polarisations that the given structure makes alike, so the spread of the onsets is unsure, and the birefringence may owe something to that order.", "The remaining notes are on the crystal's structure and ground state.", "Without a U, the gap in r²SCAN of a compound with moments on an open d shell can be several times too narrow."]}, "run_times": {"this_property": ["HSE06 single point with band energies (20 atoms, 25 k-points, bands at 4 k-points, spin-polarised): 64 s on 16 vCPUs (Intel Xeon).", "r²SCAN single point with independent-particle optics (20 atoms, 108 k-points, 165 bands, k·p interpolation between the k-points, spin-polarised): 74 s on 16 vCPUs (Intel Xeon).", "r²SCAN single point with independent-particle optics (20 atoms, 108 k-points, 1 k-point for the optics, 32 empty bands, spin-polarised): 38 s on 16 vCPUs (Intel Xeon).", "Together these used 47 vCPU-minutes."]}}